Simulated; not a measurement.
{"material": "amorphous Zr₆₇Si₃₃ oxynitride with 22% N", "nominal_atomic_percent": {"N": 14.15, "O": 50.16, "Si": 11.78, "Zr": 23.91}, "how_its_cells_were_made": "The learned potential PET-MAD-S 1.6 cooled 6 melts of about 99 atoms (starting temperature 3700 to 4300 K) at 82 to 95 K/ps, with its pressure corrected to DFT's, to 45% of their starting temperature, and then to 300 K in a few ps. VASP, in r²SCAN+rVV10 without spin, then relaxed each glass's atoms and volume at 0 K. Springs kept the hot anions from pairing. So fast a quench leaves more disorder than a real glass has, and the composition may really crystallise or unmix.", "cell": "Number 5 of 6. One cell's values scatter about the glass's.", "atoms_in_the_cell": {"N": 14, "O": 49, "Si": 11, "Zr": 24}, "structure": {"method": "A learned potential's quench, last relaxed in r²SCAN+rVV10 by our DFT code.", "cubic_cell_side_angstrom": 10.653, "positions_angstrom": {"N": [[4.64, 1.35, 10.01], [5.32, 9.04, 1.11], [4.65, 0.54, 2.52], [3.2, 6.86, 7.37], [1.52, 5.58, 2.4], [8.7, 8.41, 2.62], [7.06, 5.96, 3.25], [8.14, 7.49, 5.03], [2.09, 2.24, 9.29], [10.15, 6.72, 0.17], [1.59, 2.23, 1.27], [1.1, 9.85, 6.3], [5.57, 5.5, 6.02], [6.63, 0.22, 7.66]], "O": [[1.26, 4.54, 10.31], [3.22, 8.71, 2.85], [2.95, 4.19, 5.99], [3.5, 9.39, 5.45], [5.6, 8.94, 3.89], [9.72, 5.89, 3.32], [9.6, 2.07, 4.74], [2.38, 10.42, 10.2], [8.82, 9.76, 6.55], [0.79, 2.61, 6.51], [2.49, 7.79, 0.35], [1.82, 2.71, 4.08], [0.64, 4.85, 4.96], [3.56, 0.02, 7.89], [4.06, 4.5, 8.18], [9.72, 0.93, 1.46], [1.3, 4.94, 7.82], [7.56, 6.76, 7.58], [8.79, 2.16, 7.55], [6.89, 3.05, 5.13], [1.08, 7.49, 4.26], [0.29, 9.51, 0.41], [4.43, 6.11, 3.39], [5.82, 8.4, 6.68], [7.37, 3.33, 2.79], [0.03, 0.8, 8.53], [5.71, 7.95, 9.32], [3.67, 3.78, 0.52], [10.14, 6.99, 6.9], [10.28, 10.36, 4.19], [6.13, 2.84, 7.8], [7.33, 1.86, 9.8], [7.66, 9.76, 10.15], [1.28, 8.46, 8.85], [9.57, 4.93, 8.67], [4.72, 3.28, 3.24], [4.87, 6.34, 0.84], [9.02, 7.9, 9.1], [6.23, 3.53, 0.71], [6.98, 0.23, 4.71], [9.87, 3.39, 2.5], [7.16, 1.04, 1.8], [7.31, 7.18, 0.52], [1.88, 0.42, 3.16], [8.52, 4.65, 0.59], [6.27, 5.21, 9.24], [4.72, 1.56, 5.33], [9.98, 2.71, 10.27], [8.7, 5.0, 5.91]], "Si": [[4.68, 9.49, 2.63], [7.33, 1.7, 8.13], [8.42, 6.94, 3.4], [1.65, 8.95, 10.35], [2.82, 5.22, 7.36], [5.76, 7.64, 0.29], [0.69, 6.01, 3.8], [3.23, 0.9, 9.24], [2.22, 3.25, 0.03], [1.53, 3.55, 5.41], [8.68, 6.54, 6.37]], "Zr": [[8.68, 3.82, 4.34], [5.35, 10.41, 6.02], [5.21, 3.38, 9.71], [2.63, 8.96, 7.23], [7.45, 9.01, 8.13], [10.26, 0.57, 6.55], [5.82, 6.99, 4.66], [1.67, 9.45, 4.35], [0.02, 3.21, 8.4], [6.07, 0.23, 0.34], [9.06, 8.52, 0.56], [0.44, 0.96, 10.53], [5.32, 6.45, 7.82], [6.21, 1.74, 3.55], [8.11, 5.92, 9.69], [10.57, 4.95, 1.11], [0.23, 6.64, 8.71], [3.1, 6.82, 2.01], [5.76, 4.8, 2.23], [0.11, 1.56, 3.08], [5.22, 3.51, 6.11], [8.29, 2.64, 0.95], [3.17, 1.99, 2.62], [8.46, 9.53, 4.43]]}}, "density": {"method": "The volume that VASP's r²SCAN+rVV10 gave after the learned potential's quench.", "known_error": "It was 4% from the measured density (root mean square) in 45 oxide glasses and dense films.", "g_per_cm3": 4.78}, "thermal_conductivity": {"method": "Calculated by the harmonic theory of Allen and Feldman, in r²SCAN+rVV10 without spin, by our plane-wave PAW DFT code. That relaxed the cell's atoms again at its volume, to 0.003 eV/Å, and found its force constants by perturbation theory, at 500 eV and Γ. They were interpolated to 4×4×4 wavevectors, with the long-ranged forces of the Born charges. A mode's diffusivity sums its couplings to the others by the heat flux, and we gave that sum's delta function a Gaussian's standard deviation of 1.3 meV, which is four spacings of the lower half of the modes. The modes have Bose–Einstein statistics, and the structure is frozen at every temperature. Anharmonicity, the long free paths of sound waves, any electrons' heat and a film's interfaces are left out.", "known_error": "It usually reads low, and it failed its check on films. For about 55 bulk oxide glasses at room temperature, it gave a median 0.8 of the measured value, and 0.65 to 1.1 for eight in ten. About a quarter of those were measured as diffusivities, which we multiplied by our own heat capacities. For 19 oxide and nitride films the median was 0.8 too, but that range was 0.5 to 1.6, and it predicted the changes between one laboratory's films no better than assuming none. In–Zn and In–Ga–Zn oxides read 0.45 to 0.75, and no oxide of Hf or Zr could be checked. Other temperatures are nearly unchecked, and the cold values can be much lower still, as Si₃N₄'s was at 100 K.", "at_300_k_w_per_m_k": 0.934, "along_x_y_and_z_at_300_k_w_per_m_k": [0.921, 0.954, 0.926], "by_temperature_w_per_m_k": {"100 K": 0.441, "150 K": 0.631, "200 K": 0.767, "250 K": 0.864, "300 K": 0.934, "400 K": 1.02, "500 K": 1.07, "600 K": 1.1}}, "dielectric_response": {"method": "Perturbation theory in r²SCAN+rVV10 by our DFT code, on a shifted 2×2×2 mesh, with the ions' part from the harmonic modes at Γ. One soft mode can dominate that part in a cell.", "known_error": "These weren't themselves checked against measurements. In 356 oxide cells both constants were a median 2% above those of a method in VASP, whose static constant erred by about 25% against measured oxides. That one was 1.6 to 1.8 times too high for five of nine films with much La or Zr, and only 0.4 to 0.6 of the four highest measured constants, those of Nb₂O₅, SrTa₂O₆, LaLuO₃ and a bismuth borate.", "electronic_dielectric_constant": 4.66, "static_dielectric_constant": 19.8, "mean_born_charges_e": {"N": -2.91, "O": -2.44, "Si": 3.55, "Zr": 5.05}}, "run_times": ["r²SCAN+rVV10 relaxation, perturbation theory with a field and Allen–Feldman sums in our DFT code (98 atoms): 441 s on 16 vCPUs (AMD EPYC)."]}